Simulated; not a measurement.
{"formula": "Cu2MgV2O8", "space_group": "P2_1/c", "property": "surface energy and band edges", "of": {"face": "(1 0 0)", "terminations": ["O, with Cu at 0.29 Å, O at 0.79 Å and Cu at 1.20 Å beneath it as cut", "O, with MgVO at 1.44 Å beneath it as cut"]}, "method": {"name": "r²SCAN on a slab", "program": "dft"}, "notes": ["The cut isn't flat, but goes round some atoms.", "The slab's two sides differ, so its energy and stress are their means, and any pair of numbers is in the order of the terminations.", "The slab is bare and stoichiometric. A learned potential (PET-OMat) chose its cut.", "The remaining notes are on the crystal's structure and ground state.", "r²SCAN can choose the wrong magnetic order, or give one to a crystal that really has none."], "caution": "Some of these results are doubtful; see the notes after them.", "structure": {"cell": {"a": 6.433, "b": 8.231, "c": 11.61, "beta": 90.19}, "sites": [["Cu", "4e", 0.1234, 0.0573, 0.3733], ["Cu", "4e", 0.2636, 0.686, 0.3729], ["Mg", "4e", 0.3874, 0.1622, 0.9506], ["V", "4e", 0.1085, 0.5862, 0.633], ["V", "4e", 0.396, 0.0392, 0.6543], ["O", "4e", 0.0081, 0.0991, 0.1404], ["O", "4e", 0.0787, 0.2171, 0.915], ["O", "4e", 0.1623, 0.5121, 0.0972], ["O", "4e", 0.1862, 0.6316, 0.774], ["O", "4e", 0.3095, 0.5757, 0.5295], ["O", "4e", 0.3767, 0.0382, 0.7986], ["O", "4e", 0.4166, 0.1051, 0.3844], ["O", "4e", 0.4629, 0.2324, 0.6057]], "relaxed_in": "r²SCAN", "starting_structure": "a measured one from the Crystallography Open Database", "slab": {"atoms": 208, "thickness_A": 25.7, "surface_cell": {"a": 8.23, "b": 11.61, "gamma": 90.0}}}, "values": {"mean_surface_energy_J_per_m2": null, "ionisation_energy_eV": null, "electron_affinity_eV": null}, "ground_state": {"method": "r²SCAN", "program": "dft", "energy_above_hull_meV_per_atom": 2, "magnetic_order": "antiferromagnetic"}, "notes_on_the_results": {"notes": ["As cut, the slab has an electric field inside, from a polar cut or from charge that passes between its sides, and it wasn't relaxed. Another termination of this face needn't have one. Such a field tilts a slab's levels, and makes its energy depend on its thickness. So its figures are unreliable, and none is given as a value.", "The cut breaks 8.4 Cu–O (1.90 to 2.16 Å) and 6.3 Mg–O (2.08 to 2.22 Å) bonds per nm², besides 2.1 Cu–O (2.67 Å) contacts, for the two new faces together.", "The remaining notes are on the crystal's structure and ground state.", "Learned potentials relaxed some other structures of this formula and put them higher, and DFT didn't calculate them, so one may still be lower.", "Without a U, the gap in r²SCAN of a compound with moments on an open d shell can be several times too narrow."], "on_the_method": {"known_error": "None applies, since it gives no value."}}, "run_times": {"this_property": ["The learned potential PET-OMat, first guess at the structure, which DFT may not use (104 atoms): 13 s on 4 vCPUs (Intel Xeon).", "The learned potential PET-OMat, screening and relaxations of candidate slabs, 4 runs: from 8 s (at most 96 atoms) to 4.1 min (at most 200 atoms, 2 faces) on 16 vCPUs, summing to 7.6 min.", "r²SCAN relaxation in a fixed cell, 4 runs (spin-polarised, cell with vacuum): from 3.0 min (104 atoms, 4 k-points, 6 steps) to 12 min (104 atoms, 20 k-points, 5 steps) on 16 vCPUs (Intel Xeon), summing to 27 min.", "r²SCAN relaxation in a fixed cell (208 atoms, 20 k-points, spin-polarised, cell with vacuum, 6 steps): 17 min on 32 vCPUs (Intel Xeon).", "r²SCAN single point, 9 runs (spin-polarised): from 52 s (104 atoms, 18 k-points) to 13 min (104 atoms, 35 k-points, cell with vacuum) on 16 vCPUs (Intel Xeon), summing to 49 min.", "r²SCAN single point, 2 runs (208 atoms, 35 k-points, spin-polarised, cell with vacuum): 18 to 45 min each on 32 vCPUs (Intel Xeon).", "r²SCAN single point with band energies, 3 runs (spin-polarised): from 34 s (104 atoms, 4 k-points, bands at 1 k-point) to 18 min (208 atoms, 6 k-points, bands at 17 k-points, cell with vacuum) on 16 vCPUs (Intel Xeon), summing to 20 min.", "r²SCAN single point with band energies (208 atoms, 35 k-points, bands at 17 k-points, spin-polarised, cell with vacuum): 24 min on 32 vCPUs (Intel Xeon).", "HSE06 single point with band energies (104 atoms, 4 k-points, bands at 3 k-points, spin-polarised): 3.3 min on 32 vCPUs (Intel Xeon).", "HSE06 single point (104 atoms, 2 k-points, spin-polarised, cell with vacuum): 5.8 min on 16 vCPUs (Intel Xeon).", "HSE06 single point (104 atoms, 6 k-points, spin-polarised, cell with vacuum): 37 min on 32 vCPUs (Intel Xeon).", "Together these used 107 vCPU-hours.", "These runs were for 3 cuts of its faces together."]}}